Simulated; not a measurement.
{"formula": "Zr4InC2S", "space_group": "P-6m2", "property": "relaxed structure and formation energy", "method": {"name": "r²SCAN", "program": "dft", "known_error": "On alloys and other crystals with few anions or none in our tests, it missed measured formation enthalpies by 0.05 eV per atom and volumes by 1.5% on average. Its competing phases and elements may have used any of our builds. Put on one zero, their energies agreed within 0.13 meV per atom in nine of ten, but about one magnetic run in fifty ended in another state."}, "notes": ["A learned potential took the relaxation's first steps, and DFT finished it. No distortion of lower symmetry was looked for, except any that an order of spins or orbitals brings, so the crystal may be unstable against one.", "The hull is built from a list of measured and predicted phases of these elements, in the same method. Most of those were relaxed by a learned potential and then loosely by DFT, which in a few left the potential's cell as it was.", "In our tests the cohesive energies of 22 transition metals missed by 0.4 eV per atom on average, and a compound carries its elements' errors in proportion.", "The states at the Fermi level are averaged over about 0.1 eV.", "A label such as Zr1 counts that element's sites, in the structure's order.", "Our list of phases has no other structure of this formula, so none was compared."], "structure": {"cell": {"a": 3.396, "c": 13.589}, "sites": [["Zr", "2g", 0, 0, 0.365], ["Zr", "2h", "1/3", "2/3", 0.1838], ["In", "1a", 0, 0, 0], ["C", "2i", "2/3", "1/3", 0.2737], ["S", "1d", "1/3", "2/3", 0.5]], "relaxed_in": "r²SCAN", "before_relaxation": {"source": "a calculated one from the Open Quantum Materials Database", "space_group": "P-6m2", "cell": {"a": 3.402, "c": 13.637}, "sites": [["Zr", "2g", 0, 0, 0.3652], ["Zr", "2h", "1/3", "2/3", 0.1834], ["In", "1a", 0, 0, 0], ["C", "2i", "2/3", "1/3", 0.2724], ["S", "1d", "1/3", "2/3", 0.5]]}}, "values": {"formation_energy_eV_per_atom": -1.196, "energy_above_hull_meV_per_atom": 0, "cohesive_energy_eV_per_atom": 6.61, "band_gap_eV": 0.0, "states_at_fermi_level_per_eV_per_atom": 0.21, "unenhanced_sommerfeld_coefficient_mJ_per_K2_per_mol_of_atoms": 0.49, "density_g_per_cm3": 6.55, "volume_Å3_per_atom": 16.97, "magnetic_order": "none", "dimensions_of_bonding": 3, "is_polar": false, "nearest_neighbours_Å": {"Zr–C": 2.31, "Zr–S": 2.69, "Zr–In": 3.18}, "neighbours": {"Zr1": "3 C at 2.32 Å, 3 S at 2.69 Å and 10 Zr (3 at 3.15, 6 at 3.40 and 1 at 3.67 Å) [ZrC₃S₃ octahedron, angles 78 to 94°]", "Zr2": "3 C at 2.31 Å, 9 Zr (3 at 3.15 and 6 at 3.40 Å) and 3 In at 3.18 Å", "In": "6 Zr at 3.18 Å and 6 In at 3.40 Å [anticuboctahedron]", "C": "6 Zr (3 at 2.31 and 3 at 2.32 Å)", "S": "6 Zr at 2.69 Å"}, "lowest_mixture_of_other_formulas": [{"formula": "Zr2InC", "space_group": "P6_3/mmc", "share_of_atoms": 0.5, "formation_energy_eV_per_atom": -0.832, "structure_is_from": "the Materials Project"}, {"formula": "Zr2CS", "space_group": "P6_3/mmc", "share_of_atoms": 0.5, "formation_energy_eV_per_atom": -1.552, "structure_is_from": "the Materials Project"}], "energy_above_that_mixture_meV_per_atom": -4}, "notes_on_the_results": {"notes": ["Through its 3 C and 3 S, Zr1 shares a face with 1 Zr, edges with 9 Zr, and corners with 9 Zr (Zr–C/S–Zr 137 to 180°). Through its 3 C, Zr2 shares edges with 3 Zr, and corners with 9 Zr (Zr–C–Zr 95 to 180°). That count leaves out In.", "The formation energy is relative to ω-Zr (lower in r²SCAN than its usual form), tetragonal In, graphite and orthorhombic S₈.", "The relaxed crystal is itself among the listed phases, one from OQMD.", "No lower state came from starting with parallel spins."]}, "run_times": {"relaxation_and_ground_state": ["The learned potential PET-MAD, first guess at the structure, which DFT may not use (8 atoms): 15 s on 4 vCPUs (AMD EPYC).", "r²SCAN single point, 5 runs (8 atoms): from 8 s (363 k-points, light settings) to 16 s (900 k-points) on 4 vCPUs (AMD EPYC), summing to 63 s.", "r²SCAN relaxation (8 atoms, 363 k-points, 5 steps): 17 s on 4 vCPUs (AMD EPYC).", "r²SCAN single point with band energies (8 atoms, 432 k-points, bands at 144 k-points): 11 s on 4 vCPUs (AMD EPYC).", "Together these used 7.1 vCPU-minutes."]}}